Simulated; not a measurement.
{"formula": "NbFe6Al6", "space_group": "Immm", "property": "Bader charges", "method": {"name": "r²SCAN, with Bader's analysis of the density", "program": "our DFT code", "known_error": "In our tests on over 100 crystals, our DFT code's and VASP's mean charges of an element differed by 0.01 e in the median, and by about 0.3 e at most, in perchlorates, where our DFT code's match a calculation with all the electrons."}, "notes": ["Sites are numbered by element in the order of the structure's list, and are given only where an element's atoms differ by 0.05 e or more.", "A Bader charge is not an oxidation state: in a salt it's usually smaller, and in an alloy it also counts how the atoms share the space.", "Our own script averages the atoms' charges, and gives any maximum of the density on a bond between two like atoms of a non-metal or metalloid to those atoms.", "Electrons between the atoms, as in an electride, count as an atom's unless the density has a maximum there.", "The remaining notes are on the crystal's structure and ground state.", "r²SCAN puts the magnetic metals Cr, Fe and Co too low in energy beside many of their compounds, so one that has been made can seem unstable, most of all where that element is among its competing phases.", "r²SCAN can give a metal moments that are too large, or that the real one lacks, and can choose the wrong order."], "caution": "The crystal's structure or ground state is in some doubt; see the notes after the results.", "structure": {"cell": {"a": 4.904, "b": 8.433, "c": 8.436}, "sites": [["Nb", "2a", 0, 0, 0], ["Fe", "4h", 0, 0.257, 0.5], ["Fe", "8k", 0.25, 0.25, 0.25], ["Al", "4g", 0, 0.3304, 0], ["Al", "4i", 0, 0, 0.3396], ["Al", "4j", 0.5, 0, 0.1757]], "relaxed_in": "r²SCAN", "starting_structure": "a calculated one from the Alexandria database"}, "values": {"mean_charges_e": {"Nb": 0.7, "Fe": -1.35, "Al": 1.23}, "charges_of_unlike_sites_e": {"Fe1": -1.27, "Fe2": -1.38, "Al1": 1.17, "Al2": 1.26, "Al3": 1.27}, "mean_basin_volumes_Å3": {"Nb": 17.0, "Fe": 17.0, "Al": 9.2}}, "ground_state": {"method": "r²SCAN", "program": "our DFT code", "energy_above_hull_meV_per_atom": 33, "magnetic_order": "ferromagnetic", "kind_of_order_is_decided_in_this_method": false}, "notes_on_the_results": {"notes": ["The remaining notes are on the crystal's structure and ground state.", "The magnetic order is undecided, since the lowest states are too close to rank with confidence."]}, "run_times": {"this_property": ["Our DFT code, r²SCAN single point with Bader charges (13 atoms, 500 k-points, spin-polarised): 56 s on 16 vCPUs (AMD EPYC)."]}}